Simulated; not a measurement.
{"formula": "Tl2TeI6", "space_group": "P2_1/c", "property": "relaxed structure and ground state", "method": {"name": "r²SCAN", "program": "dft", "spin_orbit_shift_from": {"band gap": "r²SCAN+SOC", "formation energy": "r²SCAN+SOC"}, "in_general": "The crystal is relaxed with density functional theory in a plane-wave PAW code, using r²SCAN, a meta-GGA functional, with spin. DFT starts from a learned potential's guess (PET-MAD or PET-OMat) where that lies near the starting structure, and from the starting structure too where the guess goes far. A few collinear magnetic orders are tried wherever a moment survives, and the relaxation keeps the starting symmetry unless such an order lowers it. All this is at 0 K, for perfectly ordered crystals, without zero-point energy, spin–orbit coupling, a Hubbard U or long-range dispersion forces.", "caveats": ["The edges weren't searched for, so the gap with spin–orbit coupling may be narrower."]}, "values": {"volume_Å3_per_atom": 42.43, "density_g_per_cm3": 5.64, "formation_energy_eV_per_atom": -0.445, "cohesive_energy_eV_per_atom": 2.0, "band_gap_eV": 1.83, "least_direct_gap_eV": 1.93, "formation_energy_with_spin_orbit_eV_per_atom": -0.399, "band_gap_with_spin_orbit_eV": 1.59, "magnetic_order": "none"}, "structure": {"cell": {"a": 7.851, "b": 8.575, "c": 13.708, "beta": 124.14}, "sites": [["Tl", "4e", 0.2856, 0.0983, 0.7525], ["Te", "2a", 0, 0, 0], ["I", "4e", 0.16, 0.0107, 0.2538], ["I", "4e", 0.2259, 0.7028, 0.0414], ["I", "4e", 0.3573, 0.1859, 0.0457]], "relaxed_in": "r²SCAN", "starting_structure": "a measured one from the Crystallography Open Database", "before_relaxation": {"space_group": "P2_1/c", "cell": {"a": 7.765, "b": 8.174, "c": 13.756, "beta": 124.2}, "sites": [["Tl", "4e", 0.2902, 0.0815, 0.7551], ["Te", "2a", 0, 0, 0], ["I", "4e", 0.1817, 0.0024, 0.2526], ["I", "4e", 0.2366, 0.7084, 0.025], ["I", "4e", 0.3555, 0.1926, 0.0439]]}}, "measured": ["Measured at an unlisted temperature: a = 7.765 Å, b = 8.174 Å, c = 13.756 Å and β = 124.20° (Journal of Alloys and Compounds 367, 115, 2004; COD 1533514). The relaxed volume is 5.8% larger. In the measured cell, the relaxed fractional coordinates put every atom within 0.29 Å of its measured place."], "notes_on_the_results": {"notes": ["Relaxed Tl₂TeI₆: space group P2_1/c, 18 atoms in the primitive cell, 42.43 Å³ per atom, 5.64 g/cm³", "Neighbours: Tl has 8 I at 3.50 to 3.87 Å [1 more I at 4.50 Å]. Te has 6 I (2 at 2.96 and 4 at 2.97 Å) [TeI₆ octahedron]. I1 has 1 Te at 2.96 Å and 2 Tl at 3.50 and 3.58 Å. I2 has 1 Te at 2.97 Å and 3 Tl (1 at 3.67, 1 at 3.71 and 1 at 3.87 Å). I3 has 1 Te at 2.97 Å and 3 Tl (1 at 3.57, 1 at 3.68 and 1 at 3.81 Å).", "DFT ends in this structure both from the starting structure and from a learned potential's guess.", "Formation energy: −0.445 eV per atom, from hcp Tl (space group P6_3/mmc), trigonal Te (space group P3_121) and solid I₂ (space group Cmce).", "Magnetism: no moments survive from a start with parallel spins.", "Band gap (r²SCAN): 1.83 eV, indirect, from a point near k = (0.06, 0.21, −0.17) to the zone-boundary point k = (0.5, 0, 0). The least direct gap is 1.93 eV, at the zone-boundary point k = (0.5, 0, 0). Here k is in the reciprocal axes of the conventional cell.", "Band gap in r²SCAN, with spin–orbit coupling: 1.59 eV, against 1.83 eV without it. The edges weren't searched for, so the gap with it may be narrower. With it the least direct gap is 1.61 eV.", "In r²SCAN the coupling raises the formation energy by 0.046 eV per atom, to −0.399."]}, "run_times": {"this_calculation": ["r²SCAN single point, 3 runs (18 atoms): from 13 s (8 k-points) to 58 s (18 k-points, spin-polarised) on 4 vCPUs (AMD EPYC), summing to 2.0 min.", "r²SCAN relaxation, 2 runs (18 atoms): 20 s (60 k-points, 2 steps) and 24 s (12 k-points, 6 steps) on 16 vCPUs.", "r²SCAN relaxation, 2 runs (18 atoms, 8 k-points): 24 s (3 steps) and 40 s (5 steps) on 4 vCPUs (AMD EPYC).", "r²SCAN single point with band energies, 2 runs (18 atoms, 12 k-points): 14 s (bands at 42 k-points) and 17 s (bands at 57 k-points) on 16 vCPUs.", "r²SCAN+SOC single point with band energies (18 atoms, 8 k-points, bands at 14 k-points): 39 s on 16 vCPUs (Intel Xeon).", "Together these used 43 vCPU-minutes."]}}